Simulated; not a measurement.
{"formula": "VPt3", "space_group": "I4/mmm", "property": "orbital make-up of the electronic states", "method": {"name": "r²SCAN, with Löwdin's projections of the states", "program": "our DFT code", "known_error": "In our tests on 61 crystals, our DFT code and VASP agreed within 0.05 eV on a centre and 1 point on a share nine times in ten, but another choice of orbitals often changes a share by 10 to 60% of itself, and typically moves a centre by 0.1 eV, or by 0.3 for an early metal's d and 0.7 for a metal's p."}, "notes": ["Our DFT code projects the states on free atoms' orbitals, made orthogonal by Löwdin's method, and our own script averages over energy, so counts and shares are approximate.", "A shell's centre is the mean energy of the middle 80% of its filled states, over all its element's atoms, and its marks are the means around their 10% and 90% points. Its count includes its share of the bonds, so a formally empty shell has one too.", "Energies are from the Fermi level, and states are counted down to −12 eV, or −17 for V 3d. A shell may have gaps between its marks, so its centre is a mean and needn't be a level. Weight in a distant band can pull a mark far out, and the centre too.", "Densities of states are of both spins, and are converged to about 5%, except beside narrow peaks and in dips. Those at the Fermi level are averaged over about 0.1 eV, so beside a steep edge they take in its tail.", "The rest of the states lies in shells that aren't named, such as most elements' outer s, or in no orbital, as between the atoms. Most metals' empty p shells aren't projected on, so their neighbours' counts and shares take in part of that weight.", "These states are calculated without spin–orbit coupling, which would split Pt 5d.", "The remaining notes are on the crystal's structure and ground state.", "r²SCAN can give a metal moments that are too large, or that the real one lacks, and can choose the wrong order."], "values": {"filled_shells": {"V 3d": {"electrons_per_atom": 3.8, "centre_eV": -2.17, "lower_mark_eV": -5.6, "upper_mark_eV": -0.3}, "Pt 5d": {"electrons_per_atom": 8.9, "centre_eV": -3.72, "lower_mark_eV": -6.1, "upper_mark_eV": -1.0}}, "states_at_the_fermi_level_per_eV_per_atom": 0.72, "mean_states_per_eV_per_atom_in_ranges_from_the_fermi_level": {"−1.5 to 0 eV": 1.02, "−0.3 to 0 eV": 0.97, "0 to 0.3 eV": 0.63, "0 to 1.5 eV": 0.85}, "shares_at_the_fermi_level_percent": {"Pt 5d": 55, "V 3d": 37, "the rest": 8}, "states_at_the_fermi_level_per_eV_per_atom_of_its_element": {"V 3d": 1.06, "Pt 5d": 0.53}}, "structure": {"cell": {"a": 3.861, "c": 7.904}, "sites": [["V", "2a", 0, 0, 0], ["Pt", "2b", 0, 0, 0.5], ["Pt", "4d", 0, 0.5, 0.25]], "relaxed_in": "r²SCAN", "starting_structure": "a measured one from the Crystallography Open Database"}, "ground_state": {"method": "r²SCAN", "program": "our DFT code", "energy_above_hull_meV_per_atom": 0, "magnetic_order": "antiferromagnetic"}, "notes_on_the_results": {"notes": ["Within 1.5 eV of the Fermi level the density of states, per eV and atom and averaged over about 0.1 eV, is highest (1.29) at −0.35 eV. Within 1.5 eV of the Fermi level it is lowest (0.61) at +0.15 eV."]}, "run_times": {"this_property": ["Our DFT code, r²SCAN single point with density of states (8 atoms, 448 k-points, 2,700-point k-mesh for the density of states, spin-polarised): 30 s on 16 vCPUs (AMD EPYC)."]}}